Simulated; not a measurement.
{"formula": "Sr2GaRuO6", "space_group": "C2/m", "property": "refractive index and optical absorption", "method": {"name": "r²SCAN by independent particles, moved to HSE06's gap, without excitons, local fields, phonons or spin–orbit coupling", "program": "dft", "known_error": "We have no test on magnets, and in our tests on 54 other crystals with direct gaps over 1.2 eV, it missed the refractive index measured below the gap by 3% on average."}, "notes": ["The onsets share the error of HSE06's gap. In our one test on a magnet of a 4d or 5d metal HSE06's gap was about 2 eV wider than the measured one, and in 44 magnetic insulators of 3d metals it missed by 0.7 eV on average.", "The remaining notes are on the crystal's structure and ground state.", "r²SCAN can choose the wrong magnetic order, or give one to a crystal that really has none."], "caution": "Some of these results are doubtful; see the notes after them.", "values": {"refractive_index_at_long_wavelengths": 2.35, "electronic_permittivity": 5.51, "refractive_index_at_589_nm": 2.54, "refractive_index_at_589_nm_by_polarisation": {"nearly perpendicular to the bc plane": 2.52, "at 41° from c": 2.53, "at 41° from b": 2.59}, "birefringence_at_long_wavelengths": 0.035, "birefringence_at_589_nm": 0.072, "abbe_number": null, "onset_of_direct_absorption_at_1_per_μm_eV": 2.79, "onset_above_band_gap_eV": 0.52, "onset_of_direct_absorption_at_10_per_μm_eV": 2.96, "direct_absorption_at_589_nm_per_μm": 0, "efficiency_of_an_ideal_solar_cell_0.5_μm_thick_by_direct_absorption_percent": 7.3}, "structure": {"cell": {"a": 9.542, "b": 5.508, "c": 5.549, "beta": 125.51}, "sites": [["Sr", "4i", 0.2501, 0, 0.7487], ["Ga", "2a", 0, 0, 0], ["Ru", "2d", 0, 0.5, 0.5], ["O", "4i", 0.251, 0, 0.2065], ["O", "8j", 0.0231, 0.2513, 0.2749]], "relaxed_in": "r²SCAN", "starting_structure": "a calculated one, made by putting other elements into a structure from the Materials Project or the Crystallography Open Database and relaxing it with the learned potential PET-OMat"}, "ground_state": {"method": "r²SCAN", "program": "dft", "energy_above_hull_meV_per_atom": 0, "magnetic_order": "antiferromagnetic"}, "notes_on_the_results": {"notes": ["Every transition is moved up by 1.26 eV, which makes the least direct gap 2.50 eV, as in HSE06. The band gap in HSE06 is 2.26 eV, and without phonons nothing is absorbed between the two.", "The transition across r²SCAN's least direct gap is forbidden or nearly so: its Kane energy 2|p|²/m is under 0.01 eV. The first transition at that point whose mean Kane energy is 1 eV or more lies 1.14 eV higher.", "Some polarisation reaches 1 per μm at 2.63 eV, and at 2.86 eV all of them do, a spread of 0.23 eV. The first polarisation lies at 37° from b and the last at 25° from c, 89° apart. In between, the strongest absorption falls back to 1.6 per μm, at 2.76 eV.", "Up to 9 eV, the mean ε₂, smoothed, has peaks of 6.7 at 3.1 eV, 5.8 at 3.9 eV, 4.3 at 6.0 eV and 4.4 at 7.2 eV.", "The mean index rises by 0.2553 from 656 to 486 nm, for an Abbe number of 6.1, which doesn't count, since the crystal absorbs at or near those wavelengths.", "Sunlight (AM1.5G) offers 9.5 mA/cm² above the band gap of 2.26 eV, of which a film 500 nm thick on a mirror, with no reflection at its front, absorbs 4.1 by direct transitions. With only the radiative loss of a perfect absorber with that gap, a film's efficiency would be 7.3%. That is as uncertain as the absorption near the edge.", "The shift exceeds the gap that it corrects, so the strength of the absorption near the edge is uncertain. Where that absorption is strong, the index is uncertain too, even at long wavelengths. In a magnet one shift for all transitions is crude, and those within an ion's own shell, which colour many such crystals, are missing.", "The remaining notes are on the crystal's structure and ground state.", "Without a U, the gap in r²SCAN of a compound with moments on an open d shell can be several times too narrow.", "The ground state leaves out spin–orbit coupling, which is strong on Ru, and can change or remove the moments, and with them the order and any gap."]}, "run_times": {"this_property": ["HSE06 single point with band energies (20 atoms, 32 k-points, bands at 2 k-points, spin-polarised): 62 s on 16 vCPUs (AMD EPYC).", "r²SCAN single point with independent-particle optics, 2 runs (20 atoms, 150 k-points, spin-polarised): 78 s (1 k-point for the optics, 56 empty bands) and 18 min (85 empty bands) on 16 vCPUs (AMD EPYC).", "Together these used 5.4 vCPU-hours."]}}